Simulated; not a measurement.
{"formula": "Sr3MgPtO6", "space_group": "R-3c", "property": "point defect", "of": {"defect": "interstitial O"}, "method": {"name": "HSE06 supercell at one k-point, with the atoms held where r²SCAN left them after a search in PBEsol, and corrected for its size", "program": "VASP 6.6.1, with our DFT code for the band gap and the permittivities, and pydefect 0.10.1 for the correction"}, "notes": ["Charges from +2 to −2 were calculated, in a supercell of 66 atoms whose images lie 9.6 Å apart. There, at one mean-value k-point, away from Γ, VASP relaxed 15 defect structures with PBEsol, and then, with r²SCAN, the best at each charge that the defect held. A relaxation stops, often at its first step in the second functional, once it is predicted to gain under 4 meV more in the first or 8 meV in the second, and that gain is counted. One that runs out of steps may have up to 50 meV left. The size correction (after Kumagai and Oba) uses a static permittivity of 11.6 to 11.9 by axis.", "Each charge's spin was chosen at a k-point that splits degenerate levels, and in PBEsol unless another came close there, so a higher one may be the true one. Only its likeliest places were calculated, so a lower one may have been missed. Only the nearest neighbours are listed, so longer bonds may be left out.", "The remaining notes are on the crystal's structure and ground state.", "In our tests on compounds of Rh, Ir, Pd, Pt or Au with oxygen or a halogen, the gap in r²SCAN was typically 30 to 50% narrower than HSE06's, which may itself be too wide."], "caution": "Some of these results are doubtful; see the notes after them.", "values": {"host_band_gap_eV": 4.49, "stable_charges": [1, 0, -1, -2], "transition_levels": [{"charges": "+1/0", "above_valence_band_eV": 0.33, "below_conduction_band_eV": 4.16}, {"charges": "0/-1", "above_valence_band_eV": 2.35, "below_conduction_band_eV": 2.14}, {"charges": "-1/-2", "above_valence_band_eV": 2.44, "below_conduction_band_eV": 2.05}]}, "structure": {"cell": {"a": 9.637, "c": 11.114}, "sites": [["Sr", "18e", 0.3655, 0, 0.25], ["Mg", "6a", 0, 0, 0.25], ["Pt", "6b", 0, 0, 0], ["O", "36f", 0.0211, 0.1724, 0.3841]], "relaxed_in": "r²SCAN", "starting_structure": "a measured one from the Crystallography Open Database"}, "ground_state": {"method": "r²SCAN", "program": "our DFT code", "energy_above_hull_meV_per_atom": 0, "magnetic_order": "none"}, "notes_on_the_results": {"notes": ["VASP then ran HSE06 on four of the defect's structures and on the perfect cell, with the atoms held. Those are the states that were stable in r²SCAN or might become so, and the hybrid hasn't tested any other charge. The valence-band top is the perfect cell's highest level, moved by r²SCAN's step from its k-point to the true top, and the gap of 4.5 eV is HSE06's by our DFT code. These values leave out spin–orbit coupling, which narrows the ground state's gap by 0.07 eV.", "As the Fermi level rises through the gap, the defect's charge goes from +1 to 0, then −1, then −2. (+1/0) lies 0.33 eV above the valence-band top and 4.16 eV below the conduction-band bottom. (0/−1) lies 2.35 eV above the valence-band top and 2.14 eV below the conduction-band bottom. (−1/−2) lies 2.44 eV above the valence-band top and 2.05 eV below the conduction-band bottom.", "Counting from the valence-band top, the study from r²SCAN's energies, in the same gap, has (0/−1) at 2.15 eV; (−1/−2) at 2.53 eV.", "At a charge of −2, it has 1 Mg at 1.90 Å and 3 Sr at 2.19 to 2.52 Å. At a charge of −1, with one unpaired electron and 65% of the atoms' spin on one O, it has 1 Mg at 1.91 Å, 1 O at 2.20 Å and 3 Sr at 2.31 to 2.59 Å. At a charge of 0, it has 1 O at 1.48 Å. At a charge of +1, with one unpaired electron and 68% of the atoms' spin on one O and one Pt, it has 1 O at 1.47 Å.", "At a charge of +1, HSE06 leaves a force of 1.3 eV/Å, net of any in the perfect cell, on an atom, so that state might gain up to some tenths of an eV by relaxing.", "The charge −1 is stable by only 0.04 eV, which is within this method's error, so it may not be stable at all. In the study in r²SCAN, the last hole at a charge of +1 is bound hardly more deeply, if at all, than one that traps itself in the perfect crystal, which gains 0.37 eV with its self-interaction avoided. So it may belong or pass to the host, and that charge may not be stable. In such a compound of Pt, HSE06's gap may be too wide as well as too narrow, and the levels' depths err with it."], "on_the_method": {"known_error": "This sort of defect wasn't checked systematically, but donors' levels deeper than 0.1 eV were 0.3 eV from measured ones on average, and anion vacancies' 0.5 eV."}}, "run_times": {"this_property": ["Our DFT code, r²SCAN single point (22 atoms, 32 k-points): 12 s on 4 vCPUs (AMD EPYC).", "Our DFT code, HSE06 single point with band energies (22 atoms, 3×3×3 k-mesh, bands at 3 k-points): 65 s on 16 vCPUs (AMD EPYC).", "Our DFT code, r²SCAN single point with band energies (22 atoms, 80 k-points, bands at 4 k-points): 21 s on 4 vCPUs (AMD EPYC).", "Our DFT code, r²SCAN DFPT Γ-point phonons, permittivity and Born charges with their ground state (22 atoms, 32 k-points, further k-points of its own for the field's response): 38 s on 16 vCPUs (AMD EPYC).", "pydefect, finite-size charge corrections, 17 runs: 2 to 3 s each on 4 vCPUs (AMD EPYC), summing to 36 s.", "Its runs, timed or not, include those on the perfect crystal, and the semilocal search for the defect's structures."]}}